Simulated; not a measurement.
{"formula": "Ca3Au3Ga2", "space_group": "Cmcm", "property": "optical response and colour of a metal", "method": {"name": "r²SCAN", "program": "dft", "known_error": "In our tests on 21 metals, its reflectance near 633 nm missed the measured one by 4 percentage points in the median, but by 19 to 28 in copper, TiN and AuAl₂, and in an earlier test by 38 in VN."}, "notes": ["The spectrum is that of independent particles, without local fields or spin–orbit coupling. The free electrons' damping isn't calculated, but taken as 0.1 eV. The transitions between bands are smeared by 0.1 eV, and their lifetimes, which would smooth peaks and dips, are left out.", "A reflectance is a flat surface's at normal incidence, and the colour is that of its mirror reflection in daylight. They and ε are means over polarisations. The film is free-standing and has that mean ε, and the sunlight is AM1.5G. The sphere is far smaller than the wavelength, and a value for a range is a mean over photon energy.", "r²SCAN puts the filled d bands of Au too high, so any transitions from them begin too low, in a true metal by some tenths of an eV.", "The lowest plasmon is taken as the first energy at which ε₁ rises through zero with an ε₂ under 2, or under 5 if that zero is sharp. The strongest peak of energy loss can lie far higher. Over 8 eV ε₁ often grazes zero, so the plasmon can be many eV wide, and another zero could have counted. Its energy hasn't been tested against measurement."], "values": {"unscreened_plasma_energy_of_free_electrons_eV": 3.12, "least_unscreened_plasma_energy_over_polarisations_eV": 2.08, "polarisation_of_plasmon_and_onset": "along a", "lowest_plasmon_eV": 11.21, "interband_onset_eV": null, "reflectance_percent": {"450 nm": 56, "550 nm": 62, "633 nm": 63, "650 nm": 63}, "permittivity_at_633_nm": {"ε1": -8.2, "ε2": 16}, "interband_ε2": {"0.5 eV": 80, "0.75 eV": 50, "1 eV": 40, "1.25 eV": 28, "1.5 eV": 25, "2 eV": 15, "3 eV": 7.4, "5 eV": 5.8}, "plasmonic_quality_−ε1/ε2_at_633_nm": 0.53, "colour_CIELAB": {"L*": 83, "a*": -1, "b*": 6, "C*": 6}, "sunlight_absorbed_by_an_opaque_piece_percent": 36, "daylight_through_a_10_nm_film_percent": 32, "width_of_hyperbolic_range_eV": 0.0, "absorption_of_a_small_sphere_in_water_um2_per_um3": {"400 to 700 nm": 26, "700 to 1350 nm": 4.9}, "mean_interband_ε2_from_800_to_2500_nm": 41}, "structure": {"cell": {"a": 4.521, "b": 10.759, "c": 14.893}, "sites": [["Ca", "4c", 0, 0.1211, 0.25], ["Ca", "8f", 0, 0.4126, 0.1042], ["Au", "4c", 0, 0.8257, 0.25], ["Au", "8f", 0, 0.119, 0.0447], ["Ga", "8f", 0, 0.2901, 0.5964]], "relaxed_in": "r²SCAN", "starting_structure": "a calculated one from the Alexandria database"}, "ground_state": {"method": "r²SCAN", "program": "dft", "energy_above_hull_meV_per_atom": 39, "magnetic_order": "none"}, "notes_on_the_results": {"notes": ["The free electrons' plasma energy is 3.12 eV (3.7 along a, 2.1 along b and 3.4 along c). The plasmon is given for light polarised along a, where the crystal conducts best. That polarisation's ε₁ first rises through zero at 3.91 eV, but with an ε₂ of 4.2 that is too damped to count as a plasmon. With such a loss a zero counts only if its width is under a fifth of its energy, and this one's width is 1.86 eV. The lowest zero that is sharp, or has little loss, is the plasmon at 11.21 eV.", "Up to 8 eV, the mean ε₂ of the transitions between bands has a local peak of 5.9 at 5.1 eV. For light polarised along a, the ε₂ of the transitions between bands is already over 1 at 0.3 eV, the lowest energy that is looked at, so no onset is given. A clear window, in which it stays under 1 just above the plasmon, is looked for only where the plasmon lies under 5 eV.", "At 633 nm, by axis, ε is −4.1 + 16i along a, −5.7 + 18i along b and −15 + 13i along c. Depending on the polarisation, it reflects 56% along a, 59% along b and 74% along c, a contrast of 19 points by the unrounded values.", "Between 0.5 and 5 eV, a small sphere of it in water absorbs with its most prominent peak at 3.92 eV, where its cross-section for each volume is 79 μm² per μm³ and ε is −2.2 + 4.0i for the polarisation that absorbs most. The sphere's plasmon needs ε₁ near −3.5 and a small ε₂.", "From 0.65 eV to 1.49 eV, ε₁ is negative for one polarisation and positive for another, and that is the widest of several such stretches. But to count as hyperbolic it has to be larger in size than ε₂ in both, and no such range is 0.05 eV wide. Within that stretch it comes nearest at 1.28 eV, where ε is −14 + 23i along a, 4.6 + 29i along b and −23 + 30i along c."]}, "run_times": {"this_property": ["r²SCAN single point with independent-particle optics (16 atoms, 160 k-points, 40-point k-mesh for the optics, 247 bands, k·p interpolation between the k-points): 3.3 min on 4 vCPUs (Intel Xeon)."]}}